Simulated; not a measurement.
{"formula": "C8H12CdN8O4", "space_group": "P2_1/c", "property": "Bader charges", "method": {"name": "r²SCAN+rVV10, with Bader's analysis of the density", "program": "our DFT code", "known_error": "In our tests on over 100 crystals, our DFT code's and VASP's mean charges of an element differed by 0.01 e in the median, and by about 0.3 e at most, in perchlorates, where our DFT code's match a calculation with all the electrons."}, "notes": ["Sites are numbered by element in the order of the structure's list, and are given only where an element's atoms differ by 0.05 e or more.", "A Bader charge is not an oxidation state: in a salt it's usually smaller, and in an alloy it also counts how the atoms share the space.", "Our own script averages the atoms' charges, and gives any maximum of the density on a bond between two like atoms of a non-metal or metalloid to those atoms.", "The remaining notes are on the crystal's structure and ground state.", "The gap in r²SCAN+rVV10 is typically 20 to 30% too narrow, by our tests."], "caution": "The crystal's structure or ground state is in some doubt; see the notes after the results.", "values": {"mean_charges_e": {"Cd": 1.39, "C": 0.25, "O": -1.25, "N": -0.46, "H": 0.45}, "charges_of_unlike_sites_e": {"C1": 1.02, "C2": -0.02, "C3": 0.01, "C4": -0.02, "N1": -0.13, "N2": -0.73, "N3": -0.23, "N4": -0.75, "H1": 0.09, "H2": 0.61, "H3": 0.64, "H4": 0.06, "H5": 0.64, "H6": 0.63}, "mean_basin_volumes_Å3": {"Cd": 15.1, "C": 9.7, "O": 17.2, "N": 13.8, "H": 3.4}}, "structure": {"cell": {"a": 4.751, "b": 10.986, "c": 12.325, "beta": 102.4}, "sites": [["Cd", "2a", 0, 0, 0], ["C", "4e", 0.2636, 0.0664, 0.6856], ["C", "4e", 0.2854, 0.0882, 0.4883], ["C", "4e", 0.3877, 0.0333, 0.5916], ["C", "4e", 0.3972, 0.0553, 0.3977], ["O", "4e", 0.2755, 0.6744, 0.5322], ["O", "4e", 0.3304, 0.14, 0.0929], ["N", "4e", 0.0323, 0.1637, 0.7886], ["N", "4e", 0.1229, 0.1709, 0.6941], ["N", "4e", 0.1166, 0.0587, 0.8355], ["N", "4e", 0.2626, 0.5047, 0.2736], ["H", "4e", 0.1135, 0.1548, 0.4787], ["H", "4e", 0.3069, 0.7057, 0.607], ["H", "4e", 0.2318, 0.2043, 0.1284], ["H", "4e", 0.312, 0.0973, 0.3177], ["H", "4e", 0.4496, 0.683, 0.5022], ["H", "4e", 0.4832, 0.1027, 0.1516]], "relaxed_in": "r²SCAN+rVV10", "starting_structure": "a measured one from the Crystallography Open Database"}, "ground_state": {"method": "r²SCAN+rVV10", "program": "our DFT code", "energy_above_hull_meV_per_atom": 205, "magnetic_order": "none"}, "notes_on_the_results": {"notes": ["The remaining notes are on the crystal's structure and ground state.", "Its volume ends 10% smaller and its cell's a ends 11% shorter than in the measured structure from which it began. The calculation leaves out thermal and zero-point expansion."]}, "run_times": {"this_property": ["Our DFT code, r²SCAN+rVV10 single point with Bader charges (66 atoms, 72 k-points): 36 s on 16 vCPUs (AMD EPYC)."]}}